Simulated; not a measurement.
{"formula": "CeY2S5", "space_group": "Cmcm", "property": "relaxed structure and formation energy", "method": {"name": "r²SCAN+rVV10", "program": "dft", "known_error": "On compounds with a large volume per atom in our tests, it missed measured formation enthalpies by 0.06 eV per atom and volumes by 1.7% on average. Its competing phases and elements may have used any of our builds. Put on one zero, their energies agreed within 0.13 meV per atom in nine of ten, but about one magnetic run in fifty ended in another state."}, "notes": ["A learned potential took the relaxation's first steps, and DFT finished it. No distortion of lower symmetry was looked for, except any that an order of spins or orbitals brings, so the crystal may be unstable against one.", "The hull is built from a list of measured and predicted phases of these elements, in the same method. Most of those were relaxed by a learned potential and then loosely by DFT, which in a few left the potential's cell as it was.", "In our tests the cohesive energies of 22 transition metals missed by 0.4 eV per atom on average, and a compound carries its elements' errors in proportion.", "A label such as S1 counts that element's sites, in the structure's order.", "Our list of phases has no other structure of this formula, so none was compared.", "r²SCAN leaves the 4f electron of trivalent Ce at the Fermi level, which can make an insulator a metal. A partly filled 4f shell has several states in r²SCAN, and a calculation can end in one that is up to 0.1 eV per atom above the lowest."], "caution": "Some of these results are doubtful; see the notes after them.", "structure": {"cell": {"a": 5.306, "b": 13.1, "c": 13.167}, "sites": [["Ce", "4c", 0, 0.2002, 0.25], ["Y", "8f", 0, 0.1445, 0.5568], ["S", "4c", 0, 0.7604, 0.25], ["S", "8f", 0, 0.0474, 0.1213], ["S", "8f", 0, 0.3144, 0.0715]], "relaxed_in": "r²SCAN+rVV10", "before_relaxation": {"source": "a calculated one from the Alexandria database", "space_group": "Cmcm", "cell": {"a": 5.323, "b": 13.257, "c": 13.245}, "sites": [["Ce", "4c", 0, 0.1989, 0.25], ["Y", "8f", 0, 0.144, 0.5567], ["S", "4c", 0, 0.7607, 0.25], ["S", "8f", 0, 0.047, 0.121], ["S", "8f", 0, 0.312, 0.0721]]}}, "values": {"formation_energy_eV_per_atom": -2.18, "energy_above_hull_meV_per_atom": 114, "cohesive_energy_eV_per_atom": 5.73, "band_gap_eV": 0.99, "gap_is_direct": false, "least_direct_gap_eV": 1.0, "density_g_per_cm3": 3.47, "volume_Å3_per_atom": 28.6, "magnetic_order": "none", "dimensions_of_bonding": 3, "is_polar": false, "nearest_neighbours_Å": {"Ce–S": 2.62, "Y–S": 2.65}, "neighbours": {"Ce": "6 S (2 at 2.62, 2 at 2.77 and 2 at 2.79 Å)", "Y": "6 S at 2.65 to 2.83 Å [YS₆ octahedron, angles 80 to 101°]", "S1": "2 Ce at 2.77 Å and 2 Y at 2.83 Å", "S2": "1 Ce at 2.62 Å and 2 Y at 2.65 and 2.67 Å", "S3": "3 Y (2 at 2.71 and 1 at 2.79 Å) and 1 Ce at 2.79 Å"}, "lowest_mixture_of_other_formulas": [{"formula": "CeY3S6", "space_group": "P2_1/m", "share_of_atoms": 0.625, "formation_energy_eV_per_atom": -2.438, "structure_is_from": "the Materials Project"}, {"formula": "CeS2", "space_group": "P2_1/c", "share_of_atoms": 0.188, "formation_energy_eV_per_atom": -2.07, "structure_is_from": "the Materials Project"}, {"formula": "YS2", "space_group": "P2_1/c", "share_of_atoms": 0.188, "formation_energy_eV_per_atom": -2.037, "structure_is_by_analogy": true}], "energy_above_that_mixture_meV_per_atom": 114}, "notes_on_the_results": {"notes": ["Through its 6 S, Ce shares edges with 6 Y, and corners with 2 Ce (Ce–S–Ce 147°) and 2 Y. Through its 6 S, Y shares edges with 3 Ce and 3 Y, and corners with 1 Ce and 3 Y (Y–S–Y 128 to 156°).", "The formation energy is relative to fcc Ce, hcp Y (ferromagnetic in r²SCAN+rVV10, unlike the real metal; the moments lower that metal by about 40 meV per Y atom) and orthorhombic S₈.", "No moments survive from a start with parallel spins.", "The band gap is indirect, from a point near k = (0.19, 0, 0) to Γ. At their nearest, the two edges' k-points lie 0.23 Å⁻¹ apart. The least direct gap lies at Γ. Here k is in the reciprocal axes of the conventional cell.", "At its size, the gap in r²SCAN+rVV10 is typically 20 to 40% too narrow, by our tests, and can be under half the real one.", "Its Ce comes out tetravalent, with no moment, which is doubtful in a compound without N, O, F or Cl: in our tests Ce was trivalent in all 30 such compounds that had a gap and a measured structure, though most of their formulas ask for that. So the real crystal, if it exists, may have moments on Ce, and then a narrower gap or none, whatever the method's usual error."]}, "run_times": {"relaxation_and_ground_state": ["The learned potential PET-MAD, first guess at the structure, which DFT may not use (16 atoms): 9 s on 4 vCPUs (AMD EPYC).", "r²SCAN+rVV10 single point, 2 runs (16 atoms): 14 s (80 k-points) and 40 s (24 k-points, spin-polarised) on 4 vCPUs (Intel Xeon).", "r²SCAN+rVV10 relaxation (16 atoms, 48 k-points, 5 steps): 6 s on 16 vCPUs (AMD EPYC).", "r²SCAN+rVV10 single point with band energies, 2 runs (16 atoms, 48 k-points): 4 s (bands at 18 k-points) and 16 s (bands at 72 k-points) on 16 vCPUs.", "Together these used 11 vCPU-minutes."]}}